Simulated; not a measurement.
{"material": "amorphous SiO₂/largely crystalline HfO₂ with an oxide layer of 50% Sc and 50% W", "family": "dipole layers between amorphous silica and largely crystalline hafnia", "design": {"dopant": "W", "codopant": "Sc", "share": 50}, "added_cations_1e14_per_cm2": {"Sc": 3.63, "W": 3.63}, "method": "Learned potentials made this structure. NEP89 quenched the two films, and PET-MAD relaxed them, and then, with every mass set to 25 u, melted the middle of the stack at 5000 K, held it at 3200 K for 4.5 ps, cooled it to 1400 K in 9 ps and then to 100 K, and relaxed it. r²SCAN at 500 eV (PAW, Γ point, dipole correction) then relaxed it for up to 12 steps, towards 0.12 eV/Å. Atoms tagged 0 stayed where the potentials put them, and those tagged 2 moved as one body. The undoped stacks' and crystalline oxides' values were calculated beforehand in the DFT code, with the same PAW files. A threshold shift is the vacuum step of a blank, which is the same stack with a layer of HfO₂, less this stack's.", "check_against_measurements": "This method missed its check: for six elements, differences between mean shifts were 0.32 V off, where 0.25 was allowed and predicting no change gives 0.44. That supports a large change's direction, and not its size. The other quantities are unchecked. Measured with Sc alone, in other stacks: −0.05 V for a whole film of its oxide, with fixed charge taken out (Adachi et al., ECS Transactions 11(4), 157, 2007). No measured shift was compared for W.", "limits": "There is no silicon channel, gate metal or fixed charge, and the layer was put at the interface by hand. The potentials have no explicit long-range electrostatics. PET-MAD's energies favour large dipoles more than r²SCAN's do, so it probably exaggerates differences between layers. The slab's free faces can set its gap. The melt's height is fixed by an assumed volume for each oxide, which the added thickness mostly repeats.", "note": "This is one small glass. Its step scatters from glass to glass by 0.6 to 1.2 V, depending on the layer, so only the mean of many is a prediction. A state's shares are as the DFT code divides it among the atoms, and another division would give other shares.", "zero_of_the_shifts": "The blank only adds HfO₂ to HfO₂, which should shift nothing, yet its vacuum step lies 0.26 ± 0.05 V from that of the stack with no layer, for an unknown cause. So the zero of these shifts is unsure by about that much, and those from the blank were mostly more negative than the measured ones. This layer's mean shift is negative from the blank and positive from the stack with no layer, so the calculation doesn't show which way it moves a threshold.", "threshold_shift_of_all_cells_V": {"mean": -0.121, "standard_error": 0.074, "cells": 128, "mean_from_the_stack_with_no_layer": 0.144}, "r2SCAN": {"vacuum_step_hafnia_less_silica_eV": -2.611, "slab_gap_eV": 1.873, "highest_filled_state_shares": {"Si": 0.03, "O": 0.94, "Hf": 0.01, "W": 0.0, "Sc": 0.02}, "lowest_empty_state_shares": {"Si": 0.0, "O": 0.37, "Hf": 0.04, "W": 0.57, "Sc": 0.02}, "threshold_shift_V": 0.528, "largest_force_left_eV_per_angstrom": 0.618, "dopants": {"Sc": {"effective_coordination_number": 4.9, "oxygen_bond_angstrom": 2.071, "share_of_its_oxygens_on_Si": 0.25, "share_of_its_oxygens_on_Hf": 0.65}, "W": {"effective_coordination_number": 4.84, "oxygen_bond_angstrom": 1.854, "share_of_its_oxygens_on_Si": 0.1, "share_of_its_oxygens_on_Hf": 0.86}}, "Si_O_Si_bridges": 42, "oxygens_on_one_Si": 12, "O_O_bonds": 0}, "structure_from_the_learned_potentials": {"cell_angstrom": [10.5, 10.5, 30.0], "elements": "Si Si Si O O Si O Si O O O O O Si O Si O Si O O O Si O O Si O O O O O Si Si Si O Si Si O Si O O O O Si O Si O O O O O Si Si O O O Si Si O O O Si O O Si O O O O O O O O Hf O O O Hf O O O O O O O O O O O Hf Hf O O O O Hf O Hf Hf Hf Hf Hf O O O O Hf O Hf O Hf Hf O O O O Hf O O Hf O Hf Hf Hf O O Hf Hf O Hf Hf O O O O Hf O O O O O O O O O O O W O Sc O Sc O O O O O O O O O W W Sc O W Sc O O O O", "tags": "10000010011110101010001000001111110011000001101000111111111011110110100012221221221222211111122111212121121212221121112221122111221221211122122111111111111111111111111111", "positions_angstrom": [[4.66, 6.015, 12.183], [4.351, 6.326, 9.065], [2.448, 8.462, 8.216], [2.838, 4.144, 6.376], [7.627, 9.33, 5.518], [5.653, 1.527, 7.965], [4.965, 0.913, 9.257], [7.677, 0.293, 6.212], [6.146, 0.677, 6.646], [4.584, 9.564, 15.45], [9.787, 5.84, 15.294], [4.136, 6.407, 10.693], [7.087, 8.565, 11.101], [7.079, 5.138, 6.318], [9.625, 8.367, 10.384], [1.261, 4.443, 6.625], [2.088, 4.162, 10.679], [0.442, 7.311, 6.566], [8.838, 0.369, 12.62], [1.574, 8.473, 6.832], [0.241, 3.421, 5.824], [9.214, 2.897, 6.141], [8.801, 7.49, 12.774], [8.537, 1.519, 5.482], [8.112, 7.9, 6.148], [5.745, 7.101, 8.906], [7.882, 7.853, 7.769], [10.353, 6.924, 8.017], [9.961, 3.884, 10.479], [1.311, 0.309, 13.091], [0.172, 7.492, 9.532], [8.101, 1.114, 11.402], [8.419, 7.689, 11.221], [0.567, 6.154, 10.309], [7.291, 6.694, 8.758], [4.309, 4.074, 7.054], [6.575, 0.59, 11.309], [9.248, 3.573, 11.894], [3.362, 9.729, 8.564], [4.557, 2.524, 7.366], [8.149, 4.062, 5.756], [8.451, 0.153, 7.63], [8.473, 1.536, 8.498], [3.947, 0.743, 13.364], [3.872, 10.45, 9.912], [7.405, 5.312, 7.91], [1.442, 8.466, 9.464], [3.285, 7.091, 8.13], [7.002, 2.208, 8.568], [9.685, 7.836, 5.714], [6.011, 9.624, 11.6], [2.317, 4.154, 12.309], [8.046, 6.453, 10.175], [3.77, 4.787, 12.655], [10.209, 2.77, 12.918], [2.603, 1.033, 12.483], [7.37, 2.93, 15.385], [8.915, 1.044, 9.977], [2.829, 0.694, 10.885], [4.376, 4.826, 8.489], [7.149, 5.021, 13.404], [6.224, 5.544, 12.191], [6.501, 1.568, 15.589], [0.78, 4.618, 9.858], [0.984, 4.418, 8.245], [6.709, 3.61, 14.032], [4.636, 9.352, 10.822], [9.368, 2.627, 7.738], [4.623, 7.149, 13.403], [7.318, 6.586, 5.584], [1.026, 5.926, 5.988], [5.529, 4.662, 6.128], [8.924, 7.772, 18.596], [3.875, 6.314, 22.696], [6.362, 1.067, 24.455], [3.875, 9.813, 22.698], [3.884, 4.626, 19.21], [6.405, 6.314, 22.498], [1.158, 6.31, 22.519], [2.778, 6.624, 19.151], [6.362, 4.565, 24.452], [3.563, 1.06, 24.516], [2.453, 3.114, 18.579], [8.802, 8.062, 24.518], [1.117, 4.56, 24.475], [6.362, 8.07, 24.448], [9.132, 2.807, 22.704], [7.721, 5.68, 18.752], [6.678, 9.71, 20.259], [8.919, 7.446, 14.77], [5.304, 8.01, 20.824], [7.907, 2.994, 18.895], [2.487, 1.179, 20.445], [6.404, 9.821, 22.494], [2.414, 6.311, 24.099], [7.82, 7.858, 20.356], [1.191, 6.265, 20.355], [6.452, 6.371, 20.434], [10.25, 1.058, 22.999], [6.45, 2.669, 20.396], [7.655, 9.812, 24.083], [0.515, 0.137, 18.447], [1.159, 9.812, 22.518], [6.969, 4.056, 16.53], [5.249, 0.936, 20.792], [2.414, 2.809, 24.098], [8.075, 7.297, 16.884], [10.247, 4.558, 23.001], [1.325, 3.517, 15.99], [7.655, 6.311, 24.086], [2.414, 9.811, 24.099], [9.132, 9.81, 22.702], [0.38, 8.101, 20.779], [5.353, 9.64, 18.677], [6.407, 2.81, 22.496], [1.323, 2.811, 20.348], [5.265, 4.632, 20.807], [10.438, 1.098, 20.799], [7.655, 2.808, 24.085], [3.562, 8.061, 24.515], [4.993, 4.563, 22.979], [4.655, 1.088, 15.144], [4.004, 8.105, 18.247], [1.159, 2.805, 22.516], [3.878, 2.812, 22.7], [1.27, 9.973, 20.313], [6.591, 5.937, 16.866], [0.784, 0.59, 15.882], [4.992, 8.065, 22.977], [4.995, 1.063, 22.978], [3.874, 2.975, 15.127], [1.118, 8.062, 24.476], [8.801, 4.558, 24.516], [2.927, 9.39, 19.408], [10.248, 8.061, 23.001], [7.881, 4.489, 20.93], [2.43, 4.554, 20.637], [8.326, 9.742, 18.793], [1.119, 1.063, 24.476], [8.805, 1.058, 24.517], [10.429, 4.525, 20.917], [9.132, 6.31, 22.706], [3.561, 4.562, 24.514], [7.206, 8.689, 15.047], [5.103, 7.292, 16.33], [1.225, 4.908, 13.201], [5.531, 8.284, 14.642], [7.685, 1.026, 20.469], [4.01, 0.88, 19.12], [0.215, 8.245, 18.014], [10.182, 1.0, 13.885], [4.981, 2.815, 19.048], [3.572, 1.347, 16.995], [3.795, 4.69, 17.127], [2.419, 2.61, 12.679], [10.121, 5.944, 19.027], [5.771, 9.408, 13.17], [5.302, 6.307, 18.658], [8.698, 4.826, 12.844], [10.271, 3.072, 18.976], [9.009, 4.408, 19.513], [2.913, 3.167, 16.64], [9.167, 1.114, 19.112], [10.298, 8.784, 15.506], [0.876, 9.56, 16.797], [10.44, 4.214, 14.515], [2.547, 8.884, 16.859], [7.92, 2.72, 11.61], [7.051, 6.149, 14.646], [8.957, 2.665, 15.239]]}, "structure_after_r2SCAN": {"cell_angstrom": [10.5, 10.5, 30.0], "elements": "Si Si Si O O Si O Si O O O O O Si O Si O Si O O O Si O O Si O O O O O Si Si Si O Si Si O Si O O O O Si O Si O O O O O Si Si O O O Si Si O O O Si O O Si O O O O O O O O Hf O O O Hf O O O O O O O O O O O Hf Hf O O O O Hf O Hf Hf Hf Hf Hf O O O O Hf O Hf O Hf Hf O O O O Hf O O Hf O Hf Hf Hf O O Hf Hf O Hf Hf O O O O Hf O O O O O O O O O O O W O Sc O Sc O O O O O O O O O W W Sc O W Sc O O O O", "tags": "10000010011110101010001000001111110011000001101000111111111011110110100012221221221222211111122111212121121212221121112221122111221221211122122111111111111111111111111111", "positions_angstrom": [[4.644, 5.802, 12.074], [4.351, 6.326, 9.065], [2.448, 8.462, 8.216], [2.838, 4.144, 6.376], [7.627, 9.33, 5.518], [5.653, 1.527, 7.965], [5.072, 0.8, 9.241], [7.677, 0.293, 6.212], [6.146, 0.677, 6.646], [4.565, 9.136, 15.543], [9.752, 5.382, 15.331], [4.082, 6.32, 10.668], [6.992, 8.467, 11.354], [7.079, 5.138, 6.318], [9.571, 8.347, 10.386], [1.261, 4.443, 6.625], [2.026, 4.09, 10.672], [0.442, 7.311, 6.566], [8.65, 0.249, 12.563], [1.574, 8.473, 6.832], [0.241, 3.421, 5.824], [9.214, 2.897, 6.141], [8.873, 7.299, 12.757], [8.537, 1.519, 5.482], [8.112, 7.9, 6.148], [5.745, 7.101, 8.906], [7.882, 7.853, 7.769], [10.353, 6.924, 8.017], [9.905, 3.867, 10.354], [1.042, 0.135, 12.525], [0.154, 7.489, 9.535], [7.983, 1.042, 11.341], [8.389, 7.652, 11.256], [0.544, 6.142, 10.317], [7.291, 6.694, 8.758], [4.309, 4.074, 7.054], [6.444, 0.551, 11.369], [9.221, 3.457, 11.739], [3.362, 9.729, 8.564], [4.557, 2.524, 7.366], [8.149, 4.062, 5.756], [8.451, 0.153, 7.63], [8.473, 1.536, 8.498], [3.585, 0.322, 13.144], [3.91, 10.428, 9.886], [7.405, 5.312, 7.91], [1.434, 8.45, 9.467], [3.285, 7.091, 8.13], [7.002, 2.208, 8.568], [9.685, 7.836, 5.714], [5.908, 9.587, 11.753], [2.252, 4.017, 12.288], [7.99, 6.45, 10.197], [3.697, 4.672, 12.664], [10.18, 2.6, 12.704], [2.398, 0.912, 12.214], [7.372, 2.438, 15.108], [8.86, 0.955, 9.966], [2.806, 0.82, 10.635], [4.376, 4.826, 8.489], [7.094, 4.644, 13.224], [6.158, 5.211, 12.044], [6.543, 1.067, 15.258], [0.753, 4.614, 9.831], [0.984, 4.418, 8.245], [6.72, 3.197, 13.793], [4.544, 9.339, 10.93], [9.368, 2.627, 7.738], [4.721, 7.033, 13.2], [7.318, 6.586, 5.584], [1.026, 5.926, 5.988], [5.529, 4.662, 6.128], [9.04, 7.273, 18.325], [3.863, 5.605, 22.337], [6.35, 0.359, 24.096], [3.863, 9.105, 22.339], [3.834, 3.981, 18.897], [6.392, 5.606, 22.139], [1.145, 5.601, 22.16], [2.741, 5.958, 18.86], [6.349, 3.856, 24.093], [3.551, 0.351, 24.157], [2.421, 2.538, 18.212], [8.79, 7.353, 24.159], [1.105, 3.852, 24.116], [6.35, 7.362, 24.089], [9.12, 2.098, 22.345], [7.64, 4.932, 18.439], [6.646, 9.059, 19.908], [8.851, 6.938, 14.716], [5.285, 7.327, 20.478], [7.849, 2.309, 18.578], [2.42, 0.501, 20.045], [6.392, 9.112, 22.135], [2.402, 5.602, 23.74], [7.805, 7.206, 19.951], [1.137, 5.586, 20.011], [6.45, 5.702, 20.084], [10.237, 0.35, 22.64], [6.4, 2.003, 20.041], [7.643, 9.103, 23.724], [0.595, -0.176, 17.99], [1.147, 9.103, 22.159], [6.959, 3.501, 16.285], [5.21, 0.252, 20.443], [2.402, 2.101, 23.739], [7.956, 6.742, 16.753], [10.234, 3.85, 22.642], [1.377, 2.839, 15.61], [7.643, 5.603, 23.726], [2.402, 9.102, 23.74], [9.119, 9.101, 22.343], [0.255, 7.358, 20.565], [5.325, 8.988, 18.365], [6.394, 2.101, 22.137], [1.302, 2.128, 19.943], [5.254, 3.956, 20.456], [10.392, 0.379, 20.432], [7.642, 2.099, 23.726], [3.55, 7.352, 24.156], [4.981, 3.855, 22.62], [4.719, 0.496, 14.699], [3.948, 7.458, 17.98], [1.147, 2.096, 22.157], [3.865, 2.104, 22.341], [1.144, 9.218, 19.884], [6.523, 5.342, 16.64], [0.955, -0.123, 15.316], [4.98, 7.356, 22.618], [4.982, 0.355, 22.62], [4.019, 2.448, 14.815], [1.106, 7.354, 24.117], [8.789, 3.849, 24.157], [2.904, 8.75, 19.139], [10.236, 7.353, 22.642], [7.88, 3.799, 20.615], [2.385, 3.868, 20.322], [8.31, 9.176, 18.476], [1.106, 0.354, 24.117], [8.792, 0.349, 24.158], [10.389, 3.856, 20.547], [9.12, 5.602, 22.347], [3.549, 3.854, 24.155], [7.196, 8.279, 14.961], [5.04, 6.782, 16.093], [1.168, 4.765, 13.192], [5.509, 7.932, 14.626], [7.638, 0.372, 20.177], [3.961, 0.208, 18.781], [0.393, 7.97, 18.234], [10.128, 0.788, 13.652], [4.924, 2.142, 18.717], [3.562, 0.775, 16.62], [3.842, 4.104, 16.824], [2.347, 2.466, 12.659], [10.071, 5.328, 18.669], [5.677, 9.514, 13.389], [5.253, 5.687, 18.364], [8.668, 4.649, 12.76], [10.22, 2.431, 18.604], [8.965, 3.76, 19.163], [2.994, 2.566, 16.268], [9.088, 0.538, 18.806], [10.044, 8.227, 15.791], [0.926, 9.122, 16.549], [10.449, 3.847, 14.414], [2.469, 8.18, 16.593], [7.856, 2.66, 11.464], [6.988, 5.72, 14.504], [8.975, 2.233, 15.013]]}, "run_times": ["melt and quench of 2 cells with the learned potential PET-MAD, 64 runs (170 atoms): 4,254 to 5,451 s each on 4 vCPUs (AMD EPYC).", "r²SCAN relaxation, 128 runs (170 atoms): 150 to 1,060 s each on 16 vCPUs (AMD EPYC, Intel Xeon).", "HSE06 single point, 4 runs (170 atoms): 448 to 1,343 s each on 16 vCPUs (AMD EPYC, Intel Xeon)."]}